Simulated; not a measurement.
{"pair": "Be–As", "atomic_numbers": [4, 33], "series": ["Short-range repulsion between Be and another atom", "Short-range repulsion between As and another atom"], "about": "The energy of two neutral atoms as they're pushed together, over that of the separate atoms in the same method. It sets how an ion scatters and slows in plasma etching, sputtering and implantation. Each value is that of the lowest electronic state found with the nuclei at rest. A real collision can be too fast to stay in that state, and can eject electrons, and in a solid the neighbours change the last few eV.", "method": "All-electron calculations in PySCF, spin-unrestricted, with scalar relativity (spin-free X2C), Gaussian nuclei, density fitting and no spin–orbit coupling. The basis is Dyall's uncontracted all-electron triple-zeta one, to which we added even-tempered diffuse functions, and d and f functions in its gaps. It has no counterpoise correction. Of the functionals, r²SCAN is the main one, and only ωB97M-V has a term for dispersion.", "search": "At each distance r²SCAN searched the spins and the numbers of filled σ, π, δ and φ orbitals, in the like double-zeta basis, with real orbitals and the symmetry C2v. It moved one electron at a time, tried the neighbouring distances' configurations and orbitals, and tried opposite spins on the two atoms. The other methods ranked up to twelve of its configurations within 2 eV of its lowest, in that basis. Its own lowest few and each of theirs were then run in the triple-zeta basis, where each method gives its lowest. They all start from r²SCAN's orbitals, so they can miss a state that it puts higher or lacks, as where Hartree–Fock would part the two spins further, or slide into another of the same symmetry. No solution's stability was tested, so one may be a saddle point, and too high. For each free atom, up to eight within 2 eV were run in every method. A d-block atom was also run from every high-spin filling of its s and d orbitals, and of their hybrids. Under about 100 eV, Hartree–Fock then made a like search of its own for the pair, and gives the lower of its two results. MP2 and CCSD(T) weren't run on that search's states.", "correlated_methods": "CCSD(T) is unrestricted MP2 in the triple-zeta basis, plus the difference between CCSD(T) and MP2 in the double-zeta one, without its highest empty orbitals. For the pair it's the lowest over the configurations that are lowest in r²SCAN, ωB97M-V or MP2. A run with an amplitude over 0.6 has broken down, and isn't counted, for the pair or for an atom. CCSD(T) also needs the same Hartree–Fock determinant in both bases. So under 100 eV it isn't given where a jump in the difference between their MP2 correlation energies suggests otherwise, as at about 0.2% of points. MP2 and CCSD(T) correlate the outer 35 of the 37 electrons, and are given only at distances where a gap still lies between those and the rest. In MP2 tests of four heavy pairs that freeze shallow shells, that raised the repulsion by up to 4% at 20 to 110 eV, and by up to 16% at a few eV.", "formulas": "ZBL, Kr–C and Molière aren't calculations of this pair. They're the general screened Coulomb formulas that simulators of sputtering and implantation use, with the last two on Firsov's screening length, as in SDTrimSP's manual (Mutzke et al., report IPP 2019-02).", "numerical_checks": "A sample of 89 pairs was searched again, about twice as widely. Atoms with open d shells are the hardest to search, and there is one such atom in 39 of those pairs, and two in 14. Of the sample's 1845 distances, the second search was over 0.05 eV lower at 5 (at worst by 0.08 eV, for Mg–La at 2.2 Å, or 4% of its energy of 2.11 eV), and the first at 4 (at worst by 0.12 eV, for Br–Zr at 2 Å, or 7.1% of its energy of -1.67 eV). At 24 test geometries of 12 pairs, a much finer grid, exact integrals on the same density, and dropping fewer nearly dependent functions each moved r²SCAN's repulsion by at most 0.004 eV, and at most 0.7%.", "lab_check": "This sort of pair hasn't been checked against measurements, which we have only for pairs of noble gases. Pairs of noble gases missed our check against 26 curves of 14 pairs, which were fitted to the scattering of fast beams between 1954 and 1974, and mostly come from one review (Leonas, Sov. Phys. Usp. 15, 266 (1973)). At the middles of those curves, from 0.4 to 78 eV, r²SCAN's closest approach is off by a mean 5.4% (the mark was 5%, the signed mean is +3.7% and the worst 13%), CCSD(T)'s by 5.4% and the ZBL formula's by 9.7%. In its changes between pairs, of a mean 0.61 Å, r²SCAN is off by 21% (the mark was a third), with the right sign in 219 of the 222 over 0.1 Å.", "free_atoms_in_r²SCAN": {"Be": {"spin": 0, "highest_filled_level_eV": -5.75}, "As": {"spin": 3, "highest_filled_level_eV": -6.31}}, "energies_eV": [{"distance_Å": 0.1, "r²SCAN": 9244.9, "LDA": 9240.7, "PBE0": 9244.3, "ωB97M-V": 9245.6, "Hartree–Fock": 9247.1, "MP2": 9244.6, "CCSD(T)": 9244.6, "ZBL": 9344.7, "Kr–C": 9450.6, "Molière": 9026.2}, {"distance_Å": 0.125, "r²SCAN": 6417.4, "LDA": 6413.0, "PBE0": 6417.0, "ωB97M-V": 6418.3, "Hartree–Fock": 6419.9, "MP2": 6417.4, "CCSD(T)": 6417.4, "ZBL": 6497.8, "Kr–C": 6564.7, "Molière": 6281.8}, {"distance_Å": 0.15, "r²SCAN": 4645.4, "LDA": 4641.4, "PBE0": 4645.0, "ωB97M-V": 4646.2, "Hartree–Fock": 4647.5, "MP2": 4645.4, "CCSD(T)": 4645.3, "ZBL": 4742.4, "Kr–C": 4794.8, "Molière": 4594.9}, {"distance_Å": 0.2, "r²SCAN": 2640.9, "LDA": 2637.8, "PBE0": 2640.8, "ωB97M-V": 2641.6, "Hartree–Fock": 2642.2, "MP2": 2640.5, "CCSD(T)": 2640.4, "ZBL": 2773.9, "Kr–C": 2823.4, "Molière": 2718.6}, {"distance_Å": 0.25, "r²SCAN": 1638.4, "LDA": 1635.4, "PBE0": 1638.4, "ωB97M-V": 1639.0, "Hartree–Fock": 1639.5, "MP2": 1637.9, "CCSD(T)": 1637.9, "ZBL": 1759.5, "Kr–C": 1811.4, "Molière": 1763.1}, {"distance_Å": 0.3, "r²SCAN": 1094.0, "LDA": 1090.7, "PBE0": 1094.0, "ωB97M-V": 1094.8, "Hartree–Fock": 1095.7, "MP2": 1093.9, "CCSD(T)": 1093.9, "ZBL": 1177.9, "Kr–C": 1228.5, "Molière": 1217.6}, {"distance_Å": 0.35, "r²SCAN": 773.4, "LDA": 769.8, "PBE0": 773.6, "ωB97M-V": 774.4, "Hartree–Fock": 776.4, "MP2": 773.9, "CCSD(T)": 774.1, "ZBL": 820.4, "Kr–C": 866.3, "Molière": 879.9}, {"distance_Å": 0.4, "r²SCAN": 565.6, "LDA": 561.9, "PBE0": 566.0, "ωB97M-V": 566.8, "Hartree–Fock": 570.1, "MP2": 566.6, "CCSD(T)": 567.1, "ZBL": 589.2, "Kr–C": 629.0, "Molière": 657.6}, {"distance_Å": 0.45, "r²SCAN": 417.8, "LDA": 414.4, "PBE0": 418.3, "ωB97M-V": 418.9, "Hartree–Fock": 422.6, "MP2": 418.8, "CCSD(T)": 419.4, "ZBL": 433.9, "Kr–C": 467.2, "Molière": 504.1}, {"distance_Å": 0.5, "r²SCAN": 309.4, "LDA": 306.5, "PBE0": 309.9, "ωB97M-V": 310.3, "Hartree–Fock": 313.5, "MP2": 310.1, "CCSD(T)": 310.7, "ZBL": 326.1, "Kr–C": 353.6, "Molière": 393.9}, {"distance_Å": 0.6, "r²SCAN": 174.0, "LDA": 171.8, "PBE0": 174.4, "ωB97M-V": 174.7, "Hartree–Fock": 177.0, "MP2": 174.4, "CCSD(T)": 174.8, "ZBL": 193.6, "Kr–C": 211.9, "Molière": 250.7}, {"distance_Å": 0.7, "r²SCAN": 103.2, "LDA": 101.4, "PBE0": 103.6, "ωB97M-V": 103.8, "Hartree–Fock": 105.9, "MP2": 103.6, "CCSD(T)": 103.9, "ZBL": 120.9, "Kr–C": 133.1, "Molière": 165.7}, {"distance_Å": 0.8, "r²SCAN": 64.71, "LDA": 63.07, "PBE0": 65.05, "ωB97M-V": 65.22, "Hartree–Fock": 67.21, "MP2": 65.08, "CCSD(T)": 65.43, "ZBL": 78.48, "Kr–C": 86.72, "Molière": 112.4}, {"distance_Å": 0.9, "r²SCAN": 42.38, "LDA": 40.9, "PBE0": 42.68, "ωB97M-V": 42.82, "Hartree–Fock": 44.81, "MP2": 42.79, "CCSD(T)": 43.11, "ZBL": 52.45, "Kr–C": 58.19, "Molière": 77.59}, {"distance_Å": 1.0, "r²SCAN": 28.41, "LDA": 27.06, "PBE0": 28.67, "ωB97M-V": 28.8, "Hartree–Fock": 30.79, "MP2": 28.87, "CCSD(T)": 29.16, "ZBL": 35.88, "Kr–C": 39.98, "Molière": 54.3}, {"distance_Å": 1.1, "r²SCAN": 19.05, "LDA": 17.79, "PBE0": 19.26, "ωB97M-V": 19.39, "Hartree–Fock": 21.35, "MP2": 19.51, "CCSD(T)": 19.8, "ZBL": 25.02, "Kr–C": 27.99, "Molière": 38.4}, {"distance_Å": 1.2, "r²SCAN": 12.51, "LDA": 11.35, "PBE0": 12.68, "ωB97M-V": 12.8, "Hartree–Fock": 14.7, "MP2": 12.96, "CCSD(T)": 13.24, "ZBL": 17.74, "Kr–C": 19.9, "Molière": 27.39}, {"distance_Å": 1.3, "r²SCAN": 7.952, "LDA": 6.876, "PBE0": 8.105, "ωB97M-V": 8.217, "Hartree–Fock": 10.05, "MP2": 8.382, "CCSD(T)": 8.663, "ZBL": 12.76, "Kr–C": 14.32, "Molière": 19.68}, {"distance_Å": 1.4, "r²SCAN": 4.74, "LDA": 3.803, "PBE0": 4.909, "ωB97M-V": 5.084, "Hartree–Fock": 6.827, "MP2": 5.22, "CCSD(T)": 5.397, "ZBL": 9.296, "Kr–C": 10.41, "Molière": 14.22}, {"distance_Å": 1.5, "r²SCAN": 2.242, "LDA": 1.383, "PBE0": 2.415, "ωB97M-V": 2.596, "Hartree–Fock": 4.258, "MP2": 2.729, "CCSD(T)": 2.899, "ZBL": 6.853, "Kr–C": 7.631, "Molière": 10.33}, {"distance_Å": 1.6, "r²SCAN": 0.606, "LDA": -0.191, "PBE0": 0.783, "ωB97M-V": 0.975, "Hartree–Fock": 2.562, "MP2": 1.096, "CCSD(T)": 1.255, "ZBL": 5.108, "Kr–C": 5.632, "Molière": 7.536}, {"distance_Å": 1.8, "r²SCAN": -0.982, "LDA": -1.698, "PBE0": -0.797, "ωB97M-V": -0.58, "Hartree–Fock": 0.238, "MP2": -0.365, "CCSD(T)": -0.291, "ZBL": 2.922, "Kr–C": 3.117, "Molière": 4.058}, {"distance_Å": 2.0, "r²SCAN": -1.439, "LDA": -1.983, "PBE0": -1.281, "ωB97M-V": -0.935, "Hartree–Fock": -0.647, "MP2": -0.945, "CCSD(T)": -0.747, "ZBL": 1.732, "Kr–C": 1.754, "Molière": 2.212}], "closest_approach": {"about": "The turning point of a head-on collision with that energy in the centre-of-mass frame, by interpolating each method's energies.", "values": [{"energy_eV": 1, "distance_Å": {"r²SCAN": 1.571, "LDA": 1.52, "PBE0": 1.583, "ωB97M-V": 1.598, "Hartree–Fock": 1.714, "MP2": 1.608, "CCSD(T)": 1.622, "ZBL": 2.224, "Kr–C": 2.2, "Molière": 2.267}, "formulas'_errors_in_%_of_r²SCAN's_distance": {"ZBL": 41.6, "Kr–C": 40.1, "Molière": 44.3}, "of_the_methods_but_Hartree–Fock": {"spread_in_%_of_r²SCAN's_distance": 6.4, "against_ZBL": "all stop the atoms closer together"}}, {"energy_eV": 3, "distance_Å": {"r²SCAN": 1.465, "LDA": 1.43, "PBE0": 1.473, "ωB97M-V": 1.481, "Hartree–Fock": 1.572, "MP2": 1.487, "CCSD(T)": 1.495, "ZBL": 1.79, "Kr–C": 1.813, "Molière": 1.899}, "formulas'_errors_in_%_of_r²SCAN's_distance": {"ZBL": 22.2, "Kr–C": 23.7, "Molière": 29.6}, "of_the_methods_but_Hartree–Fock": {"spread_in_%_of_r²SCAN's_distance": 4.5, "against_ZBL": "all stop the atoms closer together"}}, {"energy_eV": 10, "distance_Å": {"r²SCAN": 1.251, "LDA": 1.226, "PBE0": 1.254, "ωB97M-V": 1.257, "Hartree–Fock": 1.301, "MP2": 1.26, "CCSD(T)": 1.267, "ZBL": 1.377, "Kr–C": 1.413, "Molière": 1.51}, "formulas'_errors_in_%_of_r²SCAN's_distance": {"ZBL": 10.1, "Kr–C": 13.0, "Molière": 20.8}, "of_the_methods_but_Hartree–Fock": {"spread_in_%_of_r²SCAN's_distance": 3.2, "against_ZBL": "all stop the atoms closer together"}}, {"energy_eV": 30, "distance_Å": {"r²SCAN": 0.986, "LDA": 0.975, "PBE0": 0.989, "ωB97M-V": 0.99, "Hartree–Fock": 1.007, "MP2": 0.99, "CCSD(T)": 0.993, "ZBL": 1.049, "Kr–C": 1.08, "Molière": 1.173}, "formulas'_errors_in_%_of_r²SCAN's_distance": {"ZBL": 6.4, "Kr–C": 9.5, "Molière": 18.9}, "of_the_methods_but_Hartree–Fock": {"spread_in_%_of_r²SCAN's_distance": 1.8, "against_ZBL": "all stop the atoms closer together"}}, {"energy_eV": 100, "distance_Å": {"r²SCAN": 0.706, "LDA": 0.703, "PBE0": 0.707, "ωB97M-V": 0.708, "Hartree–Fock": 0.712, "MP2": 0.707, "CCSD(T)": 0.708, "ZBL": 0.743, "Kr–C": 0.766, "Molière": 0.831}, "formulas'_errors_in_%_of_r²SCAN's_distance": {"ZBL": 5.2, "Kr–C": 8.4, "Molière": 17.6}, "of_the_methods_but_Hartree–Fock": {"spread_in_%_of_r²SCAN's_distance": 0.7, "against_ZBL": "all stop the atoms closer together"}}, {"energy_eV": 300, "distance_Å": {"r²SCAN": 0.505, "LDA": 0.504, "PBE0": 0.505, "ωB97M-V": 0.506, "Hartree–Fock": 0.507, "MP2": 0.506, "CCSD(T)": 0.506, "ZBL": 0.515, "Kr–C": 0.531, "Molière": 0.559}, "formulas'_errors_in_%_of_r²SCAN's_distance": {"ZBL": 2.0, "Kr–C": 5.1, "Molière": 10.7}, "of_the_methods_but_Hartree–Fock": {"spread_in_%_of_r²SCAN's_distance": 0.5, "against_ZBL": "all stop the atoms closer together"}}, {"energy_eV": 1000, "distance_Å": {"r²SCAN": 0.3123, "LDA": 0.3119, "PBE0": 0.3123, "ωB97M-V": 0.3124, "Hartree–Fock": 0.3126, "MP2": 0.3123, "CCSD(T)": 0.3123, "ZBL": 0.322, "Kr–C": 0.3289, "Molière": 0.3296}, "formulas'_errors_in_%_of_r²SCAN's_distance": {"ZBL": 3.1, "Kr–C": 5.3, "Molière": 5.5}, "of_the_methods_but_Hartree–Fock": {"spread_in_%_of_r²SCAN's_distance": 0.2, "against_ZBL": "all stop the atoms closer together"}}, {"energy_eV": 3000, "distance_Å": {"r²SCAN": 0.1879, "LDA": 0.1878, "PBE0": 0.1879, "ωB97M-V": 0.1879, "Hartree–Fock": 0.1879, "MP2": 0.1878, "CCSD(T)": 0.1878, "ZBL": 0.1921, "Kr–C": 0.1937, "Molière": 0.1898}, "formulas'_errors_in_%_of_r²SCAN's_distance": {"ZBL": 2.3, "Kr–C": 3.1, "Molière": 1.0}, "of_the_methods_but_Hartree–Fock": {"spread_in_%_of_r²SCAN's_distance": 0.1, "against_ZBL": "all stop the atoms closer together"}}]}, "momentum_transfer_cross_section": {"about": "The classical scattering integral of 1 − cos θ over the impact area, at that energy in the centre-of-mass frame, by our own quadrature. A calculated curve counts only where it's positive, so the pair's attraction is left out. The nuclear stopping is the energy that the moving atom loses to one at rest, integrated over the impact area, and so is that area times half its loss in a head-on collision. It's for the elements' mean masses, and leaves out electronic stopping.", "values": [{"energy_eV": 100, "area_Å²": {"r²SCAN": 1.97, "LDA": 1.94, "PBE0": 1.98, "ωB97M-V": 1.98, "Hartree–Fock": 2.01, "MP2": 1.98, "CCSD(T)": 1.98, "ZBL": 2.18, "Kr–C": 2.31, "Molière": 2.75}, "formulas'_errors_in_%_of_r²SCAN's_area": {"ZBL": 10.4, "Kr–C": 17.4, "Molière": 39.3}, "nuclear_stopping": {"Be on As": {"energy_in_the_laboratory_eV": 112, "eV_Å²": {"r²SCAN": 42.4, "ZBL": 46.8}}, "As on Be": {"energy_in_the_laboratory_eV": 931, "eV_Å²": {"r²SCAN": 352.0, "ZBL": 389.0}}}}, {"energy_eV": 300, "area_Å²": {"r²SCAN": 1.03, "LDA": 1.02, "PBE0": 1.03, "ωB97M-V": 1.03, "Hartree–Fock": 1.04, "MP2": 1.03, "CCSD(T)": 1.03, "ZBL": 1.1, "Kr–C": 1.17, "Molière": 1.34}, "formulas'_errors_in_%_of_r²SCAN's_area": {"ZBL": 6.6, "Kr–C": 13.4, "Molière": 30.3}, "nuclear_stopping": {"Be on As": {"energy_in_the_laboratory_eV": 336, "eV_Å²": {"r²SCAN": 66.2, "ZBL": 70.6}}, "As on Be": {"energy_in_the_laboratory_eV": 2794, "eV_Å²": {"r²SCAN": 550.0, "ZBL": 587.0}}}}, {"energy_eV": 1000, "area_Å²": {"r²SCAN": 0.44, "LDA": 0.438, "PBE0": 0.44, "ωB97M-V": 0.44, "Hartree–Fock": 0.442, "MP2": 0.44, "CCSD(T)": 0.44, "ZBL": 0.457, "Kr–C": 0.482, "Molière": 0.508}, "formulas'_errors_in_%_of_r²SCAN's_area": {"ZBL": 4.0, "Kr–C": 9.6, "Molière": 15.4}, "nuclear_stopping": {"Be on As": {"energy_in_the_laboratory_eV": 1120, "eV_Å²": {"r²SCAN": 94.5, "ZBL": 98.2}}, "As on Be": {"energy_in_the_laboratory_eV": 9313, "eV_Å²": {"r²SCAN": 785.0, "ZBL": 816.0}}}}, {"energy_eV": 3000, "area_Å²": {"r²SCAN": 0.169, "LDA": 0.169, "PBE0": 0.169, "ωB97M-V": 0.169, "Hartree–Fock": 0.169, "MP2": 0.169, "CCSD(T)": 0.169, "ZBL": 0.179, "Kr–C": 0.184, "Molière": 0.181}, "formulas'_errors_in_%_of_r²SCAN's_area": {"ZBL": 5.7, "Kr–C": 9.0, "Molière": 7.3}, "nuclear_stopping": {"Be on As": {"energy_in_the_laboratory_eV": 3361, "eV_Å²": {"r²SCAN": 109.0, "ZBL": 115.0}}, "As on Be": {"energy_in_the_laboratory_eV": 27940, "eV_Å²": {"r²SCAN": 905.0, "ZBL": 956.0}}}}]}, "electronic_states": {"about": "In r²SCAN. The screening is the energy as a share of the bare nuclei's repulsion. The spin is the excess of electrons with one spin over those with the other, or 2S. Where S² is well over S(S + 1), the determinant mixes several spin states, and its spin needn't be the true ground state's. Other methods' spins are given where their lowest configuration's differs. A dipole is positive if the second atom's end is. The next configuration's energy is over the lowest's, and is given only where one that was run lies within 1 eV. It has to differ in its numbers of σ, π, δ or φ electrons, or of doubly filled orbitals.", "values": [{"distance_Å": 0.1, "screening": 0.486, "electrons": "17 σ, 16 π, 4 δ", "spin": 1, "S²": 0.75, "highest_filled_level_eV": -2.33, "dipole_D": 2.84, "starts_tried": 7}, {"distance_Å": 0.125, "screening": 0.422, "electrons": "17 σ, 16 π, 4 δ", "spin": 1, "S²": 0.75, "highest_filled_level_eV": -2.2, "dipole_D": 2.61, "starts_tried": 8}, {"distance_Å": 0.15, "screening": 0.367, "electrons": "17 σ, 16 π, 4 δ", "spin": 1, "S²": 0.75, "highest_filled_level_eV": -2.27, "dipole_D": 2.15, "starts_tried": 8}, {"distance_Å": 0.2, "screening": 0.278, "electrons": "17 σ, 16 π, 4 δ", "spin": 1, "S²": 0.75, "highest_filled_level_eV": -2.46, "dipole_D": 2.59, "starts_tried": 8}, {"distance_Å": 0.25, "screening": 0.215, "electrons": "17 σ, 16 π, 4 δ", "spin": 1, "S²": 0.75, "highest_filled_level_eV": -2.49, "dipole_D": 3.32, "starts_tried": 8}, {"distance_Å": 0.3, "screening": 0.173, "electrons": "17 σ, 16 π, 4 δ", "spin": 1, "S²": 0.75, "highest_filled_level_eV": -2.5, "dipole_D": 3.74, "starts_tried": 8}, {"distance_Å": 0.35, "screening": 0.142, "electrons": "17 σ, 16 π, 4 δ", "spin": 1, "S²": 0.75, "highest_filled_level_eV": -2.6, "dipole_D": 3.88, "starts_tried": 6}, {"distance_Å": 0.4, "screening": 0.119, "electrons": "17 σ, 16 π, 4 δ", "spin": 1, "S²": 0.75, "highest_filled_level_eV": -2.98, "dipole_D": 3.38, "starts_tried": 6}, {"distance_Å": 0.45, "screening": 0.0989, "electrons": "17 σ, 16 π, 4 δ", "spin": 1, "S²": 0.75, "highest_filled_level_eV": -4.03, "dipole_D": 2.02, "starts_tried": 5}, {"distance_Å": 0.5, "screening": 0.0814, "electrons": "17 σ, 16 π, 4 δ", "spin": 1, "S²": 0.76, "highest_filled_level_eV": -5.22, "dipole_D": 1.19, "starts_tried": 5}, {"distance_Å": 0.6, "screening": 0.0549, "electrons": "17 σ, 16 π, 4 δ", "spin": 1, "S²": 0.76, "highest_filled_level_eV": -6.2, "dipole_D": 0.85, "starts_tried": 5}, {"distance_Å": 0.7, "screening": 0.038, "electrons": "17 σ, 16 π, 4 δ", "spin": 1, "S²": 0.76, "highest_filled_level_eV": -6.28, "dipole_D": 0.87, "starts_tried": 5}, {"distance_Å": 0.8, "screening": 0.0272, "electrons": "17 σ, 16 π, 4 δ", "spin": 1, "S²": 0.76, "highest_filled_level_eV": -6.18, "dipole_D": 0.86, "starts_tried": 5}, {"distance_Å": 0.9, "screening": 0.0201, "electrons": "17 σ, 16 π, 4 δ", "spin": 1, "S²": 0.76, "highest_filled_level_eV": -6.13, "dipole_D": 0.64, "starts_tried": 6}, {"distance_Å": 1.0, "screening": 0.0149, "electrons": "17 σ, 16 π, 4 δ", "spin": 1, "S²": 0.76, "highest_filled_level_eV": -6.19, "dipole_D": 0.11, "starts_tried": 6}, {"distance_Å": 1.1, "screening": 0.011, "electrons": "17 σ, 16 π, 4 δ", "spin": 1, "S²": 0.76, "highest_filled_level_eV": -6.34, "dipole_D": -0.74, "starts_tried": 6}, {"distance_Å": 1.2, "screening": 0.0079, "electrons": "17 σ, 16 π, 4 δ", "spin": 1, "S²": 0.76, "highest_filled_level_eV": -6.35, "dipole_D": -1.54, "starts_tried": 8}, {"distance_Å": 1.3, "screening": 0.00544, "electrons": "17 σ, 16 π, 4 δ", "spin": 1, "S²": 0.76, "highest_filled_level_eV": -5.97, "dipole_D": -2.08, "next_configuration_eV": 0.45, "starts_tried": 8}, {"distance_Å": 1.4, "screening": 0.00349, "electrons": "18 σ, 15 π, 4 δ", "spin": 1, "S²": 0.76, "highest_filled_level_eV": -5.94, "dipole_D": -2.74, "next_configuration_eV": 0.12, "starts_tried": 12}, {"distance_Å": 1.5, "screening": 0.00177, "electrons": "18 σ, 15 π, 4 δ", "spin": 1, "S²": 0.76, "highest_filled_level_eV": -5.65, "dipole_D": -3.04, "next_configuration_eV": 0.61, "starts_tried": 12}, {"distance_Å": 1.6, "screening": 0.00051, "electrons": "18 σ, 15 π, 4 δ", "spin": 1, "S²": 0.76, "highest_filled_level_eV": -5.4, "dipole_D": -3.23, "spin_in_other_methods": {"Hartree–Fock": 3}, "next_configuration_eV": 0.98, "starts_tried": 12}, {"distance_Å": 1.8, "screening": -0.00093, "electrons": "18 σ, 15 π, 4 δ", "spin": 1, "S²": 0.76, "highest_filled_level_eV": -5.04, "dipole_D": -3.43, "spin_in_other_methods": {"Hartree–Fock": 3}, "next_configuration_eV": 0.37, "starts_tried": 13}, {"distance_Å": 2.0, "screening": -0.00151, "electrons": "19 σ, 14 π, 4 δ", "spin": 3, "S²": 3.76, "highest_filled_level_eV": -4.7, "dipole_D": 0.18, "spin_in_other_methods": {"LDA": 1}, "next_configuration_eV": 0.12, "starts_tried": 13}]}, "convergence_with_the_basis": [{"distance_Å": 0.2, "r²SCAN_eV": {"double_zeta": 2650.2, "triple_zeta": 2640.9, "quadruple_zeta": 2640.1}, "triple_over_quadruple_in_%": 0.0}, {"distance_Å": 0.5, "r²SCAN_eV": {"double_zeta": 310.9, "triple_zeta": 309.4, "quadruple_zeta": 309.3}, "triple_over_quadruple_in_%": 0.0}, {"distance_Å": 1.0, "r²SCAN_eV": {"double_zeta": 28.62, "triple_zeta": 28.41, "quadruple_zeta": 28.34}, "triple_over_quadruple_in_%": 0.3}, {"distance_Å": 1.5, "r²SCAN_eV": {"double_zeta": 2.256, "triple_zeta": 2.242, "quadruple_zeta": 2.229}, "triple_over_quadruple_in_%": 0.6}], "against_VASP": {"about": "How close VASP's PAW files can come. These are other runs than those above: r²SCAN without spin and with Fermi smearing of 0.3 eV, for the pair and its atoms, so that both codes treat spin and occupations alike. The values are free energies. VASP had its PBE-made files, a cubic box of 11 Å and the stated cutoff. Its error is against PySCF with all electrons, and includes those of its frozen cores, its overlapping spheres, its cutoff and its box, and that of PySCF's basis. The box's reached 3.5% in tests with Cs, at 3 eV. VASP's error is given as a percentage only where the all-electron repulsion is over 3 eV. A null is a run that didn't converge or finish, as VASP's may not where its spheres overlap far.", "values": [{"distance_Å": 0.6, "all_electrons_eV": 173.1, "VASP_eV": {"Be and As at 400 eV": 103.9, "Be_sv and As_d at 400 eV": 292.3, "Be_sv_GW and As_sv_GW at 900 eV": 252.3}, "error_in_%": {"Be and As at 400 eV": -40.0, "Be_sv and As_d at 400 eV": 68.9, "Be_sv_GW and As_sv_GW at 900 eV": 45.8}}, {"distance_Å": 0.7, "all_electrons_eV": 102.3, "VASP_eV": {"Be and As at 400 eV": 74.47, "Be_sv and As_d at 400 eV": 161.1, "Be_sv_GW and As_sv_GW at 900 eV": 135.4}, "error_in_%": {"Be and As at 400 eV": -27.2, "Be_sv and As_d at 400 eV": 57.4, "Be_sv_GW and As_sv_GW at 900 eV": 32.3}}, {"distance_Å": 0.8, "all_electrons_eV": 63.79, "VASP_eV": {"Be and As at 400 eV": 53.73, "Be_sv and As_d at 400 eV": 86.29, "Be_sv_GW and As_sv_GW at 900 eV": 76.39}, "error_in_%": {"Be and As at 400 eV": -15.8, "Be_sv and As_d at 400 eV": 35.3, "Be_sv_GW and As_sv_GW at 900 eV": 19.7}}, {"distance_Å": 0.9, "all_electrons_eV": 41.44, "VASP_eV": {"Be and As at 400 eV": 38.6, "Be_sv and As_d at 400 eV": 46.24, "Be_sv_GW and As_sv_GW at 900 eV": 45.57}, "error_in_%": {"Be and As at 400 eV": -6.9, "Be_sv and As_d at 400 eV": 11.6, "Be_sv_GW and As_sv_GW at 900 eV": 10.0}}, {"distance_Å": 1.0, "all_electrons_eV": 27.45, "VASP_eV": {"Be and As at 400 eV": 27.2, "Be_sv and As_d at 400 eV": 26.25, "Be_sv_GW and As_sv_GW at 900 eV": 28.59}, "error_in_%": {"Be and As at 400 eV": -0.9, "Be_sv and As_d at 400 eV": -4.4, "Be_sv_GW and As_sv_GW at 900 eV": 4.2}}, {"distance_Å": 1.1, "all_electrons_eV": 18.07, "VASP_eV": {"Be and As at 400 eV": 18.47, "Be_sv and As_d at 400 eV": 16.43, "Be_sv_GW and As_sv_GW at 900 eV": 18.42}, "error_in_%": {"Be and As at 400 eV": 2.2, "Be_sv and As_d at 400 eV": -9.1, "Be_sv_GW and As_sv_GW at 900 eV": 1.9}}, {"distance_Å": 1.2, "all_electrons_eV": 11.5, "VASP_eV": {"Be and As at 400 eV": 11.89, "Be_sv and As_d at 400 eV": 10.88, "Be_sv_GW and As_sv_GW at 900 eV": 11.65}, "error_in_%": {"Be and As at 400 eV": 3.4, "Be_sv and As_d at 400 eV": -5.4, "Be_sv_GW and As_sv_GW at 900 eV": 1.3}}, {"distance_Å": 1.3, "all_electrons_eV": 6.774, "VASP_eV": {"Be and As at 400 eV": 7.033, "Be_sv and As_d at 400 eV": 6.868, "Be_sv_GW and As_sv_GW at 900 eV": 6.848}, "error_in_%": {"Be and As at 400 eV": 3.8, "Be_sv and As_d at 400 eV": 1.4, "Be_sv_GW and As_sv_GW at 900 eV": 1.1}}, {"distance_Å": 1.4, "all_electrons_eV": 3.356, "VASP_eV": {"Be and As at 400 eV": 3.495, "Be_sv and As_d at 400 eV": 3.617, "Be_sv_GW and As_sv_GW at 900 eV": 3.397}, "error_in_%": {"Be and As at 400 eV": 4.1, "Be_sv and As_d at 400 eV": 7.8, "Be_sv_GW and As_sv_GW at 900 eV": 1.2}}, {"distance_Å": 1.5, "all_electrons_eV": 0.948, "VASP_eV": {"Be and As at 400 eV": 1.014, "Be_sv and As_d at 400 eV": 1.119, "Be_sv_GW and As_sv_GW at 900 eV": 0.978}}, {"distance_Å": 1.6, "all_electrons_eV": -0.668, "VASP_eV": {"Be and As at 400 eV": -0.636, "Be_sv and As_d at 400 eV": -0.594, "Be_sv_GW and As_sv_GW at 900 eV": -0.642}}, {"distance_Å": 1.8, "all_electrons_eV": -2.268, "VASP_eV": {"Be and As at 400 eV": -2.256, "Be_sv and As_d at 400 eV": -2.254, "Be_sv_GW and As_sv_GW at 900 eV": -2.245}}]}, "run_times": ["a free atom's levels in PySCF, in r²SCAN and then Hartree–Fock, to choose its frozen core, 2 runs (1 atoms): 2 to 3 s each on 16 vCPUs (AMD EPYC, Intel Xeon).", "all-electron runs of a free atom in PySCF: a search of its configurations in r²SCAN, and then LDA, PBE0, ωB97M-V, Hartree–Fock, MP2 and CCSD(T), 2 runs (1 atoms): 8 to 69 s each on 16 vCPUs (AMD EPYC).", "all-electron runs of the pair at each distance in PySCF: a search of its configurations in r²SCAN, and then LDA, PBE0, ωB97M-V, Hartree–Fock, MP2 and CCSD(T) (2 atoms): 2,171 s on 16 vCPUs (AMD EPYC).", "a search of the pair's configurations, in all-electron Hartree–Fock in PySCF (2 atoms): 193 s on 16 vCPUs (AMD EPYC).", "all-electron r²SCAN single points without spin in PySCF, of the pair and its atoms (2 atoms): 34 s on 16 vCPUs (AMD EPYC)."]}